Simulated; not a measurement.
{"formula": "BaCeBS4", "space_group": "P2_1/m", "property": "relaxed structure and formation energy", "method": {"name": "r²SCAN", "program": "dft", "known_error": "On compounds other than oxides and halides in our tests, it missed measured formation enthalpies by 0.06 eV per atom and volumes by 1.6% on average. Its competing phases and elements may have used any of our builds. Put on one zero, their energies agreed within 0.13 meV per atom in nine of ten, but about one magnetic run in fifty ended in another state."}, "notes": ["A learned potential took the relaxation's first steps, and DFT finished it. No distortion of lower symmetry was looked for, except any that an order of spins or orbitals brings, so the crystal may be unstable against one.", "The hull is built from a list of measured and predicted phases of these elements, in the same method. Most of those were relaxed by a learned potential and then loosely by DFT, which in a few left the potential's cell as it was.", "A label such as S1 counts that element's sites, in the structure's order.", "Our list of phases has no other structure of this formula, so none was compared.", "r²SCAN leaves the 4f electron of trivalent Ce at the Fermi level, which can make an insulator a metal. A partly filled 4f shell has several states in r²SCAN, and a calculation can end in one that is up to 0.1 eV per atom above the lowest.", "Its gap is called direct or indirect in the zone of the magnetic cell, which is twice as large as the crystal's primitive cell and folds its bands.", "r²SCAN can choose the wrong magnetic order, or give one to a crystal that really has none.", "The moment on Ce is the spin alone, without the orbital moment, which opposes the spin and is usually larger."], "caution": "Some of these results are doubtful; see the notes after them.", "values": {"formation_energy_eV_per_atom": -1.806, "energy_above_hull_meV_per_atom": 3, "cohesive_energy_eV_per_atom": 5.24, "band_gap_eV": 1.0, "gap_is_direct": true, "least_direct_gap_eV": 1.0, "density_g_per_cm3": 4.31, "volume_Å3_per_atom": 22.95, "magnetic_order": "antiferromagnetic", "kind_of_order_is_decided_in_this_method": true, "net_moment_μB_per_formula_unit": 0.0, "dimensions_of_bonding": 3, "is_polar": false, "nearest_neighbours_Å": {"B–S": 1.93, "Ce–S": 2.82, "Ba–S": 3.18}, "neighbours": {"Ba": "8 S at 3.18 to 3.32 Å [1 more S at 4.05 Å]", "Ce": "9 S (6 at 2.82 to 2.95 and 3 at 3.35 to 3.42 Å)", "B": "4 S (2 at 1.93, 1 at 1.95 and 1 at 1.97 Å)", "S1": "1 B at 1.97 Å, 4 Ce (1 at 2.87, 2 at 3.35 and 1 at 3.42 Å) and 1 Ba at 3.25 Å", "S2": "1 B at 1.95 Å, 1 Ce at 2.82 Å and 3 Ba (1 at 3.23 and 2 at 3.32 Å)", "S3": "1 B at 1.93 Å, 2 Ce at 2.94 and 2.95 Å and 2 Ba at 3.18 and 3.25 Å"}, "shortest_distances_of_other_pairs_Å": {"Ce–B": 3.24, "Ba–B": 3.66}, "lowest_mixture_of_other_formulas": [{"formula": "Ce2S3", "space_group": "Pnma", "share_of_atoms": 0.357, "formation_energy_eV_per_atom": -2.422, "structure_is_from": "the Materials Project"}, {"formula": "Ba7B4S13", "space_group": "C2/c", "share_of_atoms": 0.343, "formation_energy_eV_per_atom": -1.745, "structure_is_from": "the Materials Project"}, {"formula": "BaB2S4", "space_group": "Cc", "share_of_atoms": 0.3, "formation_energy_eV_per_atom": -1.154, "structure_is_from": "the Materials Project"}], "energy_above_that_mixture_meV_per_atom": 3}, "structure": {"cell": {"a": 6.126, "b": 6.461, "c": 8.583, "beta": 108.95}, "sites": [["Ba", "2e", 0.2047, 0.25, 0.4214], ["Ce", "2e", 0.2779, 0.25, 0.9534], ["B", "2e", 0.6984, 0.25, 0.802], ["S", "2e", 0.8634, 0.25, 0.0411], ["S", "2e", 0.8941, 0.25, 0.6622], ["S", "4f", 0.5017, 0.0088, 0.756]], "relaxed_in": "r²SCAN", "before_relaxation": {"source": "a calculated one from the Alexandria database", "space_group": "P2_1/m", "cell": {"a": 6.044, "b": 6.465, "c": 8.673, "beta": 109.14}, "sites": [["Ba", "2e", 0.2004, 0.25, 0.419], ["Ce", "2e", 0.2876, 0.25, 0.9565], ["B", "2e", 0.6964, 0.25, 0.8011], ["S", "2e", 0.8588, 0.25, 0.0383], ["S", "2e", 0.8979, 0.25, 0.6664], ["S", "4f", 0.4977, 0.0079, 0.7549]]}}, "notes_on_the_results": {"notes": ["Through its 8 S, Ba shares faces with 2 Ce, edges with 4 Ba, 2 Ce and 3 B, and corners with 2 Ba, 5 Ce and 2 B. Through its 9 S, Ce shares faces with 2 Ba, 2 Ce and 1 B, edges with 2 Ba, 2 Ce and 3 B, and corners with 5 Ba and 4 Ce. Through its 4 S, B shares a face with 1 Ce, edges with 3 Ba and 3 Ce, and corners with 2 Ba.", "The formation energy is relative to bcc Ba, fcc Ce, α-rhombohedral B and orthorhombic S₈.", "In its magnetic order, a distortion strains the crystal by up to 0.4% and shifts atoms by up to 0.03 Å, which is averaged out in the structure that is given. Before that averaging, Ce has 9 S at 2.82 to 3.42 Å.", "Beside the open 4f shell of trivalent Ce, the gap in r²SCAN usually opens at the 4f levels, and one of this size was typically a third of HSE06's in our tests."]}, "run_times": {"relaxation_and_ground_state": ["The learned potential PET-MAD, first guess at the structure, which DFT may not use (14 atoms): 12 s on 4 vCPUs (Intel Xeon).", "r²SCAN single point, 3 runs (14 atoms, spin-polarised): from 63 s to 2.7 min (both of those: 60 k-points, light settings) on 4 vCPUs (Intel Xeon), summing to 5.1 min.", "r²SCAN single point, 13 runs (spin-polarised): from 8 s (14 atoms, 80 k-points, light settings) to 2.9 min (28 atoms, 30 k-points, light settings) on 16 vCPUs, summing to 12 min.", "r²SCAN relaxation (14 atoms, 72 k-points, spin-polarised, 9 steps): 3.5 min on 16 vCPUs (Intel Xeon).", "r²SCAN single point (14 atoms, 60 k-points, light settings): 20 s on 4 vCPUs (Intel Xeon).", "r²SCAN single point, 3 runs (28 atoms, spin-polarised): from 11 s (40 k-points, light settings) to 1.8 min (60 k-points) on 16 vCPUs, summing to 2.7 min.", "r²SCAN relaxation (28 atoms, 60 k-points, spin-polarised, 6 steps): 2.5 min on 16 vCPUs (Intel Xeon).", "r²SCAN single point with band energies, 2 runs (28 atoms, 60 k-points, spin-polarised): 38 s (bands at 69 k-points) and 77 s (bands at 140 k-points) on 16 vCPUs (AMD EPYC).", "Together these used 6.3 vCPU-hours."]}}